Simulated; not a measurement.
{"formula": "Cs2InCrF6", "space_group": "Fm-3m", "property": "magnetocrystalline anisotropy and orbital moments", "method": {"name": "r²SCAN with spin–orbit coupling, in the projected form, by second variation", "program": "dft", "known_error": "On insulators with first-row d³ or high-spin d⁵ ions in our tests, it missed the measured anisotropy by up to 0.35 meV per magnetic atom. On eight of those in the DFT code, second variation missed by up to 0.13 meV, which was half of that crystal's measured value, and gave the wrong sign for one with a tiny anisotropy. r²SCAN has no unique form for spins that can tilt. On 60 random magnets with small cells, in the DFT code but with older PAW data and coarser k-meshes, the spin–orbit part in its multicollinear form, which we trust less, differed from the projected form's by a median of 21%, and had the other sign for 6. In the projected form, second variation came within 10% of self-consistent runs for 56 of the 58 of those that had both."}, "notes": ["In the calculated order, spins are opposed in half of the Cr–Cr pairs at 6.45 Å and in all at 9.12 Å. The real crystal's pattern can be another.", "Spin–orbit coupling is added to the collinear state by second variation. In r²SCAN the spin moments within atomic spheres are Cr ±2.42 μB. This calculation leaves out the U, so its moments and gap differ from the ground state's. Without spin–orbit coupling, and on a rough k-mesh, the gap is about 3.6 eV.", "The anisotropy is for 0 K, and includes the dipolar energy. We haven't tested the orbital moments against measurements.", "The remaining notes are on the crystal's structure and ground state.", "In our tests on five chlorides and bromides, the gap in r²SCAN with a U was up to 1.5 eV too narrow. We have tested no fluoride, whose gap may be several eV too narrow.", "r²SCAN+U can choose the wrong magnetic order, or give one to a crystal that really has none."], "caution": "Some of these results are doubtful; see the notes after them.", "values": {"anisotropy_constant_MJ_per_m3": -0.012, "anisotropy_energy_meV_per_magnetic_atom": -0.014, "easy_plane_at_right_angles_to": "[1 1 −1]", "direction_is_clear_of_the_known_error": false, "orbital_moments_μB": {"spins along [1 1 −1]": {"Cr": -0.025}, "spins along [1 −1 0]": {"Cr": -0.025}}}, "structure": {"cell": {"a": 9.116}, "sites": [["Cs", "8c", 0.25, 0.25, 0.25], ["In", "4a", 0, 0, 0], ["Cr", "4b", 0.5, 0.5, 0.5], ["F", "24e", 0.2886, 0, 0]], "relaxed_in": "r²SCAN+U (U = 1 eV on Cr)", "starting_structure": "a calculated one from the Alexandria database"}, "ground_state": {"method": "r²SCAN+U", "program": "dft", "energy_above_hull_meV_per_atom": 25, "magnetic_order": "antiferromagnetic"}, "notes_on_the_results": {"notes": ["The spins come out lying in the plane at right angles to [1 1 −1]. Along [1 1 −1] they cost 0.0142 meV per magnetic atom more, so K = −0.0120 MJ/m³. K is less than semilocal functionals usually miss by in an insulator, so which direction is easier isn't settled. The order has less symmetry than the crystal, and this is for the domain whose spins are reversed by the shortest step along [110] and kept by that along [011].", "In meV per magnetic atom, the energy along [1 −1 0] less that along [1 1 −1] is made of −0.0001 from spin–orbit coupling in second variation and −0.0141 from the dipolar fields between the atoms (without a sample's shape). Half the change in each element's spin–orbit energy is Cs −0.0002, In +0.0002, Cr +0.0000, F +0.0000. That splits what two elements cause together equally between them, and would add up to the first part if second order were exact.", "Orbital moments are means over a site's atoms, projected on orthogonalised (Löwdin) atomic orbitals, in second variation, and positive where parallel to the atom's spin.", "The dipolar part is summed over the spin density of the run without spin–orbit coupling. It leaves out each atom's field on itself, taking an atom to be all the points that lie nearest to it.", "In its projected form, r²SCAN sees the spin density only along the direction that is being tested, so a tilt of the spins away from that direction has no exchange field.", "By the DFT code's own check, second variation's spin–orbit part may be off even in sign, through terms of higher order in the coupling or too coarse a k-mesh.", "The finest k-mesh has 288 points, with a smearing of 0.05 eV. The directions are compared by their free energies at that smearing. The PAW data and the cutoff, of 627 eV, are the defaults of the DFT code."]}, "run_times": {"this_property": ["r²SCAN single point (20 atoms, 36 k-points, spin-polarised): 31 s on 4 vCPUs (Intel Xeon).", "NumPy and SciPy, dipolar sum over the spin density: 24 s on 4 vCPUs (Intel Xeon).", "r²SCAN single point with force-theorem magnetic anisotropy, continued from the converged state, 2 runs (20 atoms, 36 k-points, spin-polarised): 94 s and 4.5 min (288-point k-mesh for the non-self-consistent bands) on 4 vCPUs (Intel Xeon).", "Together these used 28 vCPU-minutes."]}}